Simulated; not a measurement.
{"material": "TiAl on AlN(000-1)", "family": "contacts to nitride semiconductors", "design": {"semiconductor": "AlN", "face": "(000-1)", "contact": "TiAl"}, "name": "TiAl on AlN(000-1)", "semiconductor": "AlN", "semiconductor_face": "(000-1)", "contact": "TiAl", "contact_structure": "L1₀", "contact_space_group": "P4/mmm", "spin": "none, so any magnetic order is left out", "terminating_element": null, "segregated_element": null, "method": "Periodic cells of alternating semiconductor and contact, each with two interfaces and its own orientation of the contact, which takes the strain. The learned potential PET-MAD chose each cell's endings and arrangement. Our DFT code then relaxed all but the semiconductor's middle in r²SCAN (PAW, 480 eV). A barrier joins r²SCAN's Fermi level to the bulk's HSE06 band edges through the electrostatic potential in that middle, with spin–orbit coupling in the valence edge. It is the named face's, and the interface energy is the mean of that face's and the opposite one's. The interface energy is against the bulk semiconductor and the strained contact, whose strain energy is the learned potential's, at the chemical potentials given, which are in the middle of any range that is left free, and against the pure element for any added atoms. That with no reservoir has each cell at the potentials that favour it least, of those that the two crystals allow. A relaxation has settled once its forces are under 0.12 eV/Å and the next step promises under 0.03 eV, or once they are under 0.35 eV/Å and two steps have gained under 0.03 eV.", "check_against_measurements": {"summary": "This method failed its comparison with measurements on such contacts. Against published electron barriers of 13 contacts on GaN and AlN, it was 1.16 eV off (root mean square), though studies of n-type and p-type layers differ by more than that among themselves. Within one study, the difference between two contacts was 1.00 eV off, which is worse than the 0.42 eV of predicting none. AlGaN₂, BN, most compounds and interface energies are unchecked. That comparison came before the search was made to favour stoichiometric faces, and a rerun of most of its cases was still worse than predicting none. The calculated gaps of GaN and AlN are 3.15 and 5.61 eV, against a measured 3.43 (Liu et al., MRS Proceedings) and 6.02 (Physical Review B 82, 075208, 2010). So these values are this method's, and aren't known to be a real contact's.", "properties": {}}, "notes": ["on this polar face the barrier is rough, as the potential's slope in the semiconductor's middle is followed in a straight line to the face", "every interface is clean and at 0 K; the search lets the outer 3 to 4 Å of each crystal mix, which for a reactive metal can take up most or all of the contact, as that may be only 11 Å thick", "the search is short and can miss the lowest arrangement, and the barriers have no image lowering or band bending", "the k-mesh is shifted to leave out the zone's centre, so states at a band's very edge aren't sampled; a negative barrier means that the Fermi level lies in the band, and its size is rough", "VASP supplied the band edges' small steps from the k-mesh to the true extrema, and the spin–orbit shift", "in choosing the cells, any more or less N than a stoichiometric face has was priced at whichever end of the semiconductor's range of chemical potentials favours it least", "the search could add or remove outer atoms, so the element that meets the contact needn't be the one that usually ends this face"], "electron_barrier_eV": 0.56, "hole_barrier_eV": 5.05, "hse06_band_gap_eV": 5.61, "interface_energy_J_per_m2": 1.67, "interface_energy_with_no_reservoir_J_per_m2": 1.98, "values_are": "means over the cells", "cells_without_a_result": 0, "barrier_standard_error_eV": 0.16, "barrier_standard_error_is": "from the 0.27 eV by which such a contact's cells usually scatter", "chemical_potentials_against_the_elements_eV": {"Al": -0.45, "N": -2.81, "Ti": -0.45}, "cells": [{"contact_face": "(001)", "contact_strains_percent": [-0.5, -4.3], "area_angstrom2": 75.2, "formula": "Al102N81Ti38", "electron_barrier_eV": 0.7, "hole_barrier_eV": 4.91, "interface_energy_J_per_m2": 1.25, "rough_electron_barrier_at_the_opposite_face_eV": 2.67, "k_mesh": [6, 2, 1], "largest_force_eV_per_angstrom": 0.08, "relaxation_settled": true, "thickest_mixed_layer_angstrom": 0.0, "contact_atoms": 68, "contact_atoms_over_3.6_angstrom_from_the_semiconductors": 40, "structure_from_the_learned_potential": {"lattice_angstrom": [[4.659, 2.69, 0.0], [-9.318, 10.759, 0.0], [2.948, -2.948, 35.434]], "species": ["Al", "Al", "Al", "Al", "Al", "Al", "Al", "Al", "Al", "Al", "Ti", "Ti", "Ti", "Ti", "Ti", "Ti", "Ti", "Ti", "Ti", "N", "N", "N", "N", "N", "N", "N", "N", "N", "Al", "Al", "Al", "Al", "Al", "Al", "Al", "Al", "Al", "N", "N", "N", "N", "N", "N", "N", "N", "N", "Al", "Al", "Al", "Al", "Al", "Al", "Al", "Al", "Al", "N", "N", "N", "N", "N", "N", "N", "N", "N", "Al", "Al", "Al", "Al", "Al", "Al", "Al", "Al", "Al", "N", "N", "N", "N", "N", "N", "N", "N", "N", "Al", "Al", "Al", "Al", "Al", "Al", "Al", "Al", "Al", "N", "N", "N", "N", "N", "N", "N", "N", "N", "Al", "Al", "Al", "Al", "Al", "Al", "Al", "Al", "Al", "N", "N", "N", "N", "N", "N", "N", "N", "N", "Al", "Al", "Al", "Al", "Al", "Al", "Al", "Al", "Al", "N", "N", "N", "N", "N", "N", "N", "N", "N", "Al", "Al", "Al", "Al", "Al", "Al", "Al", "Al", "Al", "N", "N", "N", "N", "N", "N", "N", "N", "N", "Al", "Al", "Al", "Al", "Al", "Al", "Al", "Al", "Al", "N", "N", "N", "N", "N", "N", "N", "N", "N", "Ti", "Ti", "Ti", "Ti", "Ti", "Ti", "Ti", "Ti", "Ti", "Al", "Al", "Al", "Al", "Al", "Al", "Al", "Al", "Al", "Al", "Ti", "Ti", "Ti", "Ti", "Ti", "Ti", "Ti", "Ti", "Ti", "Ti", "Al", "Al", "Al", "Al", "Al", "Al", "Al", "Al", "Al", "Al", "Ti", "Ti", "Ti", "Ti", "Ti", "Ti", "Ti", "Ti", "Ti", "Ti"], "cartesian_positions_angstrom": [[0.82, 6.334, -12.923], [-6.572, 8.39, -12.921], [-5.194, 6.025, -12.914], [-7.962, 10.749, -12.928], [2.173, 3.951, -12.927], [-0.024, 2.376, -12.908], [-5.76, 12.316, -12.9], [-1.418, 4.831, -12.872], [-4.317, 9.865, -12.867], [-2.854, 7.352, -12.858], [-4.677, 8.039, -10.617], [-3.144, 5.388, -10.607], [-6.204, 10.713, -10.569], [-1.583, 2.719, -10.543], [1.565, 2.661, -10.48], [4.645, 2.705, -10.456], [-0.004, 5.368, -10.402], [-3.117, 10.755, -10.392], [-1.567, 8.06, -10.376], [3.095, 3.619, -9.659], [-3.106, 3.616, -9.656], [-7.738, 11.631, -9.66], [-4.647, 6.287, -9.653], [-6.188, 8.956, -9.656], [0.009, 3.556, -9.654], [-4.684, 11.67, -9.652], [-1.572, 6.25, -9.644], [-3.137, 8.955, -9.644], [-4.651, 6.282, -7.741], [-6.201, 8.965, -7.741], [-3.102, 3.597, -7.741], [-7.756, 11.649, -7.741], [3.104, 3.596, -7.74], [0.001, 3.576, -7.734], [-4.669, 11.659, -7.732], [-1.56, 6.266, -7.726], [-3.118, 8.962, -7.725], [-3.106, 10.763, -7.188], [-1.552, 8.068, -7.187], [0.005, 5.375, -7.187], [-0.0, 0.005, -7.184], [1.558, 2.685, -7.182], [-1.555, 2.693, -7.175], [-6.21, 10.754, -7.172], [-3.109, 5.38, -7.166], [-4.66, 8.066, -7.164], [-6.211, 10.758, -5.257], [-4.66, 8.068, -5.254], [-3.105, 10.76, -5.26], [-3.107, 5.378, -5.254], [-1.55, 8.07, -5.26], [-1.553, 2.691, -5.258], [0.002, 5.378, -5.26], [0.0, 0.002, -5.26], [1.556, 2.688, -5.26], [1.553, 0.895, -4.692], [-6.214, 8.965, -4.69], [-4.658, 11.656, -4.694], [-4.66, 6.275, -4.689], [-3.105, 8.966, -4.695], [-3.107, 3.584, -4.691], [-1.552, 6.276, -4.695], [3.106, 3.587, -4.693], [0.002, 3.585, -4.694], [1.553, 0.897, -2.781], [-6.212, 8.966, -2.781], [-4.659, 11.656, -2.781], [-4.659, 6.276, -2.781], [-3.106, 8.966, -2.781], [-3.106, 3.586, -2.781], [-1.553, 6.276, -2.781], [3.106, 3.586, -2.781], [0.0, 3.586, -2.781], [-6.212, 10.759, -2.193], [-4.659, 8.069, -2.193], [-3.106, 10.759, -2.193], [-3.106, 5.38, -2.193], [-1.553, 8.069, -2.193], [-1.553, 2.69, -2.193], [0.0, 5.38, -2.193], [0.0, 0.0, -2.193], [1.553, 2.69, -2.193], [-6.212, 10.759, -0.294], [-4.659, 8.069, -0.294], [-3.106, 10.759, -0.294], [-3.106, 5.38, -0.294], [-1.553, 8.069, -0.294], [-1.553, 2.69, -0.294], [0.0, 5.38, -0.294], [0.0, 0.0, -0.294], [1.553, 2.69, -0.294], [1.553, 0.897, 0.294], [-6.212, 8.966, 0.294], [-4.659, 11.656, 0.294], [-4.659, 6.276, 0.294], [-3.106, 8.966, 0.294], [-3.106, 3.586, 0.294], [-1.553, 6.276, 0.294], [3.106, 3.586, 0.294], [0.0, 3.586, 0.294], [1.553, 0.897, 2.193], [-6.212, 8.966, 2.193], [-4.659, 11.656, 2.193], [-4.659, 6.276, 2.193], [-3.106, 8.966, 2.193], [-3.106, 3.586, 2.193], [-1.553, 6.276, 2.193], [3.106, 3.586, 2.193], [0.0, 3.586, 2.193], [-6.212, 10.759, 2.781], [-4.659, 8.069, 2.781], [-3.106, 10.759, 2.781], [-3.106, 5.38, 2.781], [-1.553, 8.069, 2.781], [-1.553, 2.69, 2.781], [0.0, 5.38, 2.781], [0.0, 0.0, 2.781], [1.553, 2.69, 2.781], [-6.211, 10.76, 4.661], [-4.658, 8.069, 4.66], [-3.106, 10.76, 4.66], [-3.105, 5.38, 4.661], [-1.552, 8.069, 4.661], [-1.552, 2.691, 4.662], [0.002, 5.379, 4.662], [0.001, 0.001, 4.661], [1.554, 2.69, 4.662], [1.553, 0.896, 5.293], [-6.212, 8.966, 5.292], [-4.66, 11.656, 5.292], [-4.659, 6.276, 5.292], [-3.106, 8.965, 5.291], [-3.106, 3.587, 5.294], [-1.552, 6.275, 5.293], [3.106, 3.587, 5.294], [0.001, 3.586, 5.294], [-3.107, 8.965, 7.157], [-4.661, 11.659, 7.158], [-6.213, 8.966, 7.158], [-1.552, 6.274, 7.16], [-4.66, 6.277, 7.159], [-7.765, 11.655, 7.161], [-3.107, 3.589, 7.162], [3.104, 3.591, 7.162], [0.002, 3.585, 7.163], [-3.108, 10.759, 7.795], [-1.553, 8.068, 7.797], [-6.21, 10.757, 7.8], [-3.107, 5.384, 7.801], [-0.002, 0.003, 7.802], [-4.661, 8.07, 7.799], [1.557, 2.687, 7.804], [0.002, 5.378, 7.803], [-1.553, 2.695, 7.804], [-3.121, 10.756, 9.641], [-1.558, 8.054, 9.644], [-6.196, 10.755, 9.649], [-4.65, 8.077, 9.647], [-3.106, 5.399, 9.652], [4.646, 2.704, 9.652], [1.572, 2.673, 9.654], [0.012, 5.36, 9.654], [-1.56, 2.715, 9.655], [-3.104, 8.966, 10.365], [-4.658, 11.663, 10.369], [-1.544, 6.272, 10.372], [3.107, 3.602, 10.375], [0.014, 3.578, 10.376], [-3.11, 3.6, 10.375], [-7.76, 11.644, 10.376], [-4.669, 6.277, 10.376], [-6.22, 8.957, 10.376], [-6.196, 7.166, 11.782], [-7.778, 9.906, 11.804], [0.047, 7.104, 11.828], [-0.061, 1.907, 11.871], [1.628, 4.35, 11.897], [-1.628, 4.607, 11.933], [-6.155, 12.441, 11.949], [-3.141, 7.229, 11.959], [-4.643, 9.834, 11.961], [-5.031, 7.908, 14.076], [-6.446, 10.366, 14.085], [-3.607, 5.462, 14.091], [1.467, 2.051, 14.097], [-2.208, 3.031, 14.097], [-2.75, 9.238, 14.087], [0.061, 4.453, 14.1], [-4.144, 11.657, 14.096], [3.811, 3.307, 14.105], [-1.349, 6.836, 14.102], [-8.296, 10.836, 16.215], [-0.362, 2.483, 16.214], [-1.759, 4.901, 16.196], [-3.176, 7.341, 16.178], [-4.595, 9.794, 16.174], [-6.008, 12.249, 16.188], [1.912, 3.923, 16.21], [0.523, 6.327, 16.22], [-0.867, 8.723, 16.208], [-6.914, 8.432, 16.201], [-4.126, 11.67, 18.298], [3.8, 3.337, 18.314], [-2.248, 3.069, 18.322], [-3.645, 5.484, 18.312], [-5.048, 7.9, 18.297], [-6.449, 10.323, 18.298], [1.472, 1.99, 18.313], [0.074, 4.41, 18.321], [-1.327, 6.826, 18.31], [-2.729, 9.245, 18.296], [-8.296, 10.836, 20.414], [-0.375, 2.516, 20.445], [-1.784, 4.959, 20.448], [-3.198, 7.389, 20.422], [-4.607, 9.81, 20.397], [-6.0, 12.227, 20.4], [1.932, 3.88, 20.414], [0.545, 6.285, 20.415], [-0.85, 8.687, 20.4], [-6.904, 8.408, 20.396]]}, "structure_relaxed_in_r2scan": {"lattice_angstrom": [[4.659, 2.69, 0.0], [-9.318, 10.759, 0.0], [2.923, -2.98, 35.207]], "species": ["Al", "Al", "Al", "Al", "Al", "Al", "Al", "Al", "Al", "Al", "Ti", "Ti", "Ti", "Ti", "Ti", "Ti", "Ti", "Ti", "Ti", "N", "N", "N", "N", "N", "N", "N", "N", "N", "Al", "Al", "Al", "Al", "Al", "Al", "Al", "Al", "Al", "N", "N", "N", "N", "N", "N", "N", "N", "N", "Al", "Al", "Al", "Al", "Al", "Al", "Al", "Al", "Al", "N", "N", "N", "N", "N", "N", "N", "N", "N", "Al", "Al", "Al", "Al", "Al", "Al", "Al", "Al", "Al", "N", "N", "N", "N", "N", "N", "N", "N", "N", "Al", "Al", "Al", "Al", "Al", "Al", "Al", "Al", "Al", "N", "N", "N", "N", "N", "N", "N", "N", "N", "Al", "Al", "Al", "Al", "Al", "Al", "Al", "Al", "Al", "N", "N", "N", "N", "N", "N", "N", "N", "N", "Al", "Al", "Al", "Al", "Al", "Al", "Al", "Al", "Al", "N", "N", "N", "N", "N", "N", "N", "N", "N", "Al", "Al", "Al", "Al", "Al", "Al", "Al", "Al", "Al", "N", "N", "N", "N", "N", "N", "N", "N", "N", "Al", "Al", "Al", "Al", "Al", "Al", "Al", "Al", "Al", "N", "N", "N", "N", "N", "N", "N", "N", "N", "Ti", "Ti", "Ti", "Ti", "Ti", "Ti", "Ti", "Ti", "Ti", "Al", "Al", "Al", "Al", "Al", "Al", "Al", "Al", "Al", "Al", "Ti", "Ti", "Ti", "Ti", "Ti", "Ti", "Ti", "Ti", "Ti", "Ti", "Al", "Al", "Al", "Al", "Al", "Al", "Al", "Al", "Al", "Al", "Ti", "Ti", "Ti", "Ti", "Ti", "Ti", "Ti", "Ti", "Ti", "Ti"], "cartesian_positions_angstrom": [[0.848, 6.329, -12.868], [-6.566, 8.444, -12.856], [-5.172, 6.048, -12.847], [-7.975, 10.806, -12.878], [2.189, 3.936, -12.882], [-0.045, 2.422, -12.87], [-5.735, 12.303, -12.86], [-1.422, 4.871, -12.838], [-4.286, 9.862, -12.828], [-2.837, 7.37, -12.818], [-4.692, 8.034, -10.639], [-3.157, 5.385, -10.634], [-6.219, 10.693, -10.609], [-1.607, 2.722, -10.58], [1.555, 2.632, -10.522], [4.623, 2.712, -10.484], [-0.006, 5.354, -10.428], [-3.122, 10.761, -10.404], [-1.561, 8.063, -10.378], [3.073, 3.625, -9.67], [-3.114, 3.622, -9.656], [-7.74, 11.613, -9.663], [-4.637, 6.293, -9.644], [-6.18, 8.952, -9.648], [0.01, 3.54, -9.672], [-4.693, 11.677, -9.671], [-1.562, 6.248, -9.66], [-3.131, 8.961, -9.656], [-4.646, 6.284, -7.767], [-6.2, 8.966, -7.77], [-3.103, 3.596, -7.774], [-7.758, 11.646, -7.777], [3.097, 3.596, -7.781], [0.001, 3.571, -7.779], [-4.672, 11.661, -7.777], [-1.559, 6.265, -7.769], [-3.117, 8.963, -7.766], [-3.11, 10.764, -7.179], [-1.552, 8.068, -7.179], [0.003, 5.372, -7.179], [-0.006, 0.006, -7.176], [1.555, 2.682, -7.172], [-1.555, 2.693, -7.166], [-6.21, 10.757, -7.16], [-3.105, 5.38, -7.153], [-4.658, 8.069, -7.15], [-6.212, 10.759, -5.274], [-4.659, 8.069, -5.268], [-3.107, 10.761, -5.281], [-3.106, 5.379, -5.27], [-1.552, 8.069, -5.28], [-1.553, 2.69, -5.276], [0.002, 5.377, -5.281], [-0.002, 0.002, -5.281], [1.553, 2.688, -5.279], [1.552, 0.896, -4.673], [-6.214, 8.966, -4.67], [-4.658, 11.657, -4.673], [-4.66, 6.275, -4.669], [-3.104, 8.968, -4.673], [-3.107, 3.585, -4.671], [-1.55, 6.276, -4.673], [3.105, 3.586, -4.673], [0.001, 3.586, -4.673], [1.553, 0.897, -2.781], [-6.212, 8.966, -2.781], [-4.659, 11.656, -2.781], [-4.659, 6.276, -2.781], [-3.106, 8.966, -2.781], [-3.106, 3.586, -2.781], [-1.553, 6.276, -2.781], [3.106, 3.586, -2.781], [0.0, 3.586, -2.781], [-6.212, 10.759, -2.193], [-4.659, 8.069, -2.193], [-3.106, 10.759, -2.193], [-3.106, 5.38, -2.193], [-1.553, 8.069, -2.193], [-1.553, 2.69, -2.193], [0.0, 5.38, -2.193], [0.0, 0.0, -2.193], [1.553, 2.69, -2.193], [-6.212, 10.759, -0.294], [-4.659, 8.069, -0.294], [-3.106, 10.759, -0.294], [-3.106, 5.38, -0.294], [-1.553, 8.069, -0.294], [-1.553, 2.69, -0.294], [0.0, 5.38, -0.294], [0.0, 0.0, -0.294], [1.553, 2.69, -0.294], [1.553, 0.897, 0.294], [-6.212, 8.966, 0.294], [-4.659, 11.656, 0.294], [-4.659, 6.276, 0.294], [-3.106, 8.966, 0.294], [-3.106, 3.586, 0.294], [-1.553, 6.276, 0.294], [3.106, 3.586, 0.294], [0.0, 3.586, 0.294], [1.553, 0.897, 2.193], [-6.212, 8.966, 2.193], [-4.659, 11.656, 2.193], [-4.659, 6.276, 2.193], [-3.106, 8.966, 2.193], [-3.106, 3.586, 2.193], [-1.553, 6.276, 2.193], [3.106, 3.586, 2.193], [0.0, 3.586, 2.193], [-6.212, 10.759, 2.781], [-4.659, 8.069, 2.781], [-3.106, 10.759, 2.781], [-3.106, 5.38, 2.781], [-1.553, 8.069, 2.781], [-1.553, 2.69, 2.781], [0.0, 5.38, 2.781], [0.0, 0.0, 2.781], [1.553, 2.69, 2.781], [-6.211, 10.76, 4.677], [-4.658, 8.07, 4.678], [-3.105, 10.76, 4.676], [-3.106, 5.381, 4.677], [-1.553, 8.071, 4.676], [-1.552, 2.691, 4.676], [0.001, 5.381, 4.676], [0.001, 0.001, 4.676], [1.554, 2.691, 4.676], [1.554, 0.897, 5.276], [-6.212, 8.966, 5.277], [-4.658, 11.657, 5.277], [-4.659, 6.277, 5.277], [-3.105, 8.968, 5.278], [-3.105, 3.588, 5.276], [-1.552, 6.278, 5.277], [3.108, 3.588, 5.276], [0.001, 3.588, 5.276], [-3.105, 8.968, 7.174], [-4.657, 11.658, 7.173], [-6.212, 8.967, 7.174], [-1.551, 6.279, 7.172], [-4.659, 6.278, 7.173], [-7.763, 11.657, 7.172], [-3.104, 3.591, 7.172], [3.108, 3.59, 7.171], [0.003, 3.588, 7.171], [-3.106, 10.761, 7.774], [-1.553, 8.071, 7.773], [-6.21, 10.76, 7.764], [-3.105, 5.384, 7.764], [0.001, 0.002, 7.769], [-4.658, 8.072, 7.764], [1.556, 2.691, 7.764], [0.003, 5.382, 7.767], [-1.551, 2.694, 7.764], [-3.113, 10.76, 9.665], [-1.555, 8.066, 9.663], [-6.202, 10.757, 9.651], [-4.655, 8.076, 9.65], [-3.105, 5.395, 9.651], [4.654, 2.7, 9.658], [1.566, 2.684, 9.651], [0.008, 5.373, 9.654], [-1.554, 2.707, 9.652], [-3.111, 8.965, 10.299], [-4.661, 11.659, 10.295], [-1.55, 6.278, 10.292], [3.11, 3.594, 10.286], [0.008, 3.591, 10.284], [-3.1, 3.594, 10.283], [-7.758, 11.66, 10.284], [-4.654, 6.282, 10.287], [-6.208, 8.97, 10.287], [-6.199, 7.168, 11.774], [-7.793, 9.923, 11.785], [0.047, 7.103, 11.793], [-0.053, 1.897, 11.821], [1.616, 4.388, 11.832], [-1.597, 4.584, 11.864], [-6.157, 12.478, 11.876], [-3.123, 7.226, 11.898], [-4.636, 9.845, 11.902], [-5.03, 7.91, 14.038], [-6.438, 10.344, 14.034], [-3.63, 5.477, 14.033], [1.469, 2.01, 14.029], [-2.24, 3.046, 14.028], [-2.749, 9.229, 14.058], [0.058, 4.423, 14.034], [-4.138, 11.642, 14.053], [3.799, 3.306, 14.038], [-1.35, 6.825, 14.05], [-8.292, 10.796, 16.16], [-0.355, 2.436, 16.122], [-1.752, 4.865, 16.107], [-3.172, 7.323, 16.098], [-4.606, 9.8, 16.095], [-6.033, 12.269, 16.1], [1.879, 3.947, 16.119], [0.495, 6.348, 16.152], [-0.88, 8.726, 16.193], [-6.916, 8.413, 16.198], [-4.142, 11.661, 18.186], [3.789, 3.332, 18.19], [-2.253, 3.062, 18.2], [-3.643, 5.477, 18.201], [-5.047, 7.897, 18.192], [-6.458, 10.321, 18.185], [1.456, 1.985, 18.187], [0.063, 4.402, 18.196], [-1.334, 6.813, 18.198], [-2.741, 9.231, 18.192], [-8.299, 10.806, 20.258], [-0.374, 2.494, 20.295], [-1.789, 4.954, 20.299], [-3.216, 7.402, 20.273], [-4.633, 9.826, 20.231], [-6.024, 12.239, 20.215], [1.92, 3.885, 20.229], [0.543, 6.281, 20.238], [-0.848, 8.674, 20.221], [-6.907, 8.385, 20.22]]}}, {"contact_face": "(001)", "contact_strains_percent": [-3.3, -4.3], "area_angstrom2": 58.5, "formula": "Al95N63Ti31", "electron_barrier_eV": 0.6, "hole_barrier_eV": 5.0, "interface_energy_J_per_m2": 1.89, "rough_electron_barrier_at_the_opposite_face_eV": 3.45, "k_mesh": [6, 4, 1], "largest_force_eV_per_angstrom": 0.115, "relaxation_settled": true, "thickest_mixed_layer_angstrom": 0.0, "contact_atoms": 63, "contact_atoms_over_3.6_angstrom_from_the_semiconductors": 48, "structure_from_the_learned_potential": {"lattice_angstrom": [[4.659, 2.69, 0.0], [-7.765, 8.069, 0.0], [0.445, -2.956, 39.791]], "species": ["Ti", "Ti", "Ti", "Ti", "Ti", "Ti", "Ti", "Ti", "Al", "Al", "Al", "Al", "Al", "Al", "Al", "Al", "Al", "Al", "Al", "Al", "Al", "Al", "Al", "N", "N", "N", "N", "N", "N", "N", "Al", "Al", "Al", "Al", "Al", "Al", "Al", "N", "N", "N", "N", "N", "N", "N", "Al", "Al", "Al", "Al", "Al", "Al", "Al", "N", "N", "N", "N", "N", "N", "N", "Al", "Al", "Al", "Al", "Al", "Al", "Al", "N", "N", "N", "N", "N", "N", "N", "Al", "Al", "Al", "Al", "Al", "Al", "Al", "N", "N", "N", "N", "N", "N", "N", "Al", "Al", "Al", "Al", "Al", "Al", "Al", "N", "N", "N", "N", "N", "N", "N", "Al", "Al", "Al", "Al", "Al", "Al", "Al", "N", "N", "N", "N", "N", "N", "N", "Al", "Al", "Al", "Al", "Al", "Al", "Al", "N", "N", "N", "N", "N", "N", "N", "Al", "Al", "Al", "Al", "Al", "Al", "Al", "N", "N", "N", "N", "N", "N", "N", "Ti", "Ti", "Ti", "Ti", "Ti", "Ti", "Ti", "Al", "Al", "Al", "Al", "Al", "Al", "Al", "Al", "Ti", "Ti", "Ti", "Ti", "Ti", "Ti", "Ti", "Ti", "Al", "Al", "Al", "Al", "Al", "Al", "Al", "Al", "Ti", "Ti", "Ti", "Ti", "Ti", "Ti", "Ti", "Ti", "Al", "Al", "Al", "Al", "Al", "Al", "Al", "Al"], "cartesian_positions_angstrom": [[-2.968, 9.127, -15.062], [3.44, 3.419, -15.056], [-1.597, 6.773, -15.051], [-2.568, 3.091, -15.038], [-0.23, 4.422, -15.032], [-3.929, 5.439, -15.022], [1.12, 2.068, -15.019], [-5.294, 7.785, -15.016], [-7.156, 8.27, -12.969], [-5.804, 5.942, -12.964], [-0.709, 2.551, -12.944], [0.24, 6.313, -12.929], [-2.044, 4.914, -12.908], [1.61, 3.963, -12.896], [-3.423, 7.276, -12.885], [-4.799, 9.653, -12.88], [-4.642, 8.078, -10.284], [1.563, 2.697, -10.285], [-3.098, 5.38, -10.279], [-0.004, 5.38, -10.277], [-1.557, 2.682, -10.269], [-1.563, 8.064, -10.266], [4.649, 2.682, -10.263], [1.555, 0.898, -9.677], [-4.655, 6.276, -9.675], [-0.0, 3.589, -9.666], [-3.104, 3.583, -9.661], [-1.553, 6.28, -9.649], [3.111, 3.585, -9.644], [-3.1, 8.969, -9.638], [1.554, 0.899, -7.755], [-4.657, 6.276, -7.754], [0.001, 3.588, -7.751], [-3.105, 3.587, -7.748], [-1.551, 6.278, -7.743], [3.108, 3.587, -7.741], [-3.105, 8.967, -7.738], [-4.661, 8.067, -7.177], [1.552, 2.689, -7.176], [-3.106, 5.38, -7.176], [-1.552, 2.692, -7.174], [0.002, 5.378, -7.174], [0.004, 0.002, -7.173], [-1.55, 8.071, -7.173], [-4.659, 8.069, -5.266], [-3.106, 5.379, -5.265], [-1.55, 8.07, -5.264], [-1.551, 2.691, -5.265], [0.001, 5.38, -5.265], [0.002, 0.001, -5.264], [1.553, 2.689, -5.265], [1.554, 0.896, -4.684], [-4.658, 6.277, -4.685], [-3.106, 8.966, -4.687], [-3.105, 3.586, -4.685], [-1.553, 6.276, -4.686], [3.105, 3.586, -4.686], [0.001, 3.586, -4.685], [1.553, 0.897, -2.781], [-4.659, 6.276, -2.781], [-3.106, 8.966, -2.781], [-3.106, 3.586, -2.781], [-1.553, 6.276, -2.781], [3.106, 3.586, -2.781], [0.0, 3.586, -2.781], [-4.659, 8.069, -2.193], [-3.106, 5.38, -2.193], [-1.553, 8.069, -2.193], [-1.553, 2.69, -2.193], [0.0, 5.38, -2.193], [0.0, 0.0, -2.193], [1.553, 2.69, -2.193], [-4.659, 8.069, -0.294], [-3.106, 5.38, -0.294], [-1.553, 8.069, -0.294], [-1.553, 2.69, -0.294], [0.0, 5.38, -0.294], [0.0, 0.0, -0.294], [1.553, 2.69, -0.294], [1.553, 0.897, 0.294], [-4.659, 6.276, 0.294], [-3.106, 8.966, 0.294], [-3.106, 3.586, 0.294], [-1.553, 6.276, 0.294], [3.106, 3.586, 0.294], [0.0, 3.586, 0.294], [1.553, 0.897, 2.193], [-4.659, 6.276, 2.193], [-3.106, 8.966, 2.193], [-3.106, 3.586, 2.193], [-1.553, 6.276, 2.193], [3.106, 3.586, 2.193], [0.0, 3.586, 2.193], [-4.659, 8.069, 2.781], [-3.106, 5.38, 2.781], [-1.553, 8.069, 2.781], [-1.553, 2.69, 2.781], [0.0, 5.38, 2.781], [0.0, 0.0, 2.781], [1.553, 2.69, 2.781], [-4.658, 8.069, 4.66], [-3.104, 5.379, 4.66], [-1.552, 8.07, 4.66], [-1.552, 2.69, 4.661], [0.001, 5.38, 4.661], [0.001, 0.0, 4.66], [1.553, 2.691, 4.66], [1.553, 0.897, 5.293], [-4.658, 6.276, 5.294], [-3.106, 8.965, 5.292], [-3.105, 3.586, 5.295], [-1.553, 6.276, 5.294], [3.106, 3.586, 5.293], [-0.0, 3.587, 5.295], [-3.107, 8.966, 7.158], [-1.554, 6.278, 7.161], [-4.658, 6.276, 7.16], [3.106, 3.586, 7.16], [1.552, 0.899, 7.16], [-3.105, 3.585, 7.162], [-0.001, 3.59, 7.162], [-3.105, 10.757, 7.799], [-1.555, 8.072, 7.8], [-4.66, 8.07, 7.8], [-3.105, 5.378, 7.803], [1.552, 2.692, 7.802], [-1.55, 2.687, 7.804], [-0.002, 5.384, 7.804], [-7.75, 8.066, 9.647], [-1.549, 8.084, 9.647], [-4.667, 8.064, 9.649], [1.54, 2.704, 9.652], [-3.098, 5.361, 9.653], [-1.537, 2.672, 9.654], [-0.008, 5.402, 9.654], [-4.652, 6.274, 10.37], [1.554, 0.903, 10.369], [-0.0, 3.6, 10.374], [-3.094, 3.578, 10.374], [-1.56, 6.287, 10.375], [3.11, 3.574, 10.375], [-3.114, 8.961, 10.382], [3.098, 1.839, 11.805], [-3.066, 7.132, 11.809], [1.487, 4.601, 11.879], [-1.482, 4.357, 11.886], [-0.064, 7.273, 11.938], [0.053, 1.688, 11.94], [-6.22, 7.17, 11.952], [-3.37, 10.41, 14.09], [-1.994, 8.03, 14.092], [-0.634, 5.66, 14.102], [-1.636, 2.017, 14.102], [-5.738, 9.025, 14.098], [-4.38, 6.675, 14.099], [-3.014, 4.344, 14.108], [0.69, 3.304, 14.108], [-3.871, 8.533, 16.238], [2.55, 2.79, 16.247], [1.2, 5.129, 16.237], [-0.165, 7.492, 16.211], [-6.2, 7.186, 16.199], [0.188, 1.502, 16.21], [-1.177, 3.866, 16.235], [-2.528, 6.206, 16.248], [-4.361, 6.683, 18.36], [-5.718, 9.034, 18.359], [0.69, 3.319, 18.364], [-0.667, 5.676, 18.365], [-2.025, 8.031, 18.36], [-3.381, 10.383, 18.359], [-1.636, 1.977, 18.364], [-3.0, 4.33, 18.365], [-3.872, 8.532, 20.488], [2.536, 2.817, 20.485], [1.176, 5.171, 20.485], [-0.185, 7.523, 20.485], [-6.2, 7.186, 20.484], [0.208, 1.469, 20.487], [-1.152, 3.822, 20.489], [-2.514, 6.177, 20.488], [-4.362, 6.681, 22.611], [-5.715, 9.037, 22.611], [0.694, 3.322, 22.611], [-0.668, 5.674, 22.61], [-2.027, 8.028, 22.61], [-3.383, 10.383, 22.61], [-1.637, 1.976, 22.611], [-3.001, 4.327, 22.611]]}, "structure_relaxed_in_r2scan": {"lattice_angstrom": [[4.659, 2.69, 0.0], [-7.765, 8.069, 0.0], [0.712, -2.808, 39.614]], "species": ["Ti", "Ti", "Ti", "Ti", "Ti", "Ti", "Ti", "Ti", "Al", "Al", "Al", "Al", "Al", "Al", "Al", "Al", "Al", "Al", "Al", "Al", "Al", "Al", "Al", "N", "N", "N", "N", "N", "N", "N", "Al", "Al", "Al", "Al", "Al", "Al", "Al", "N", "N", "N", "N", "N", "N", "N", "Al", "Al", "Al", "Al", "Al", "Al", "Al", "N", "N", "N", "N", "N", "N", "N", "Al", "Al", "Al", "Al", "Al", "Al", "Al", "N", "N", "N", "N", "N", "N", "N", "Al", "Al", "Al", "Al", "Al", "Al", "Al", "N", "N", "N", "N", "N", "N", "N", "Al", "Al", "Al", "Al", "Al", "Al", "Al", "N", "N", "N", "N", "N", "N", "N", "Al", "Al", "Al", "Al", "Al", "Al", "Al", "N", "N", "N", "N", "N", "N", "N", "Al", "Al", "Al", "Al", "Al", "Al", "Al", "N", "N", "N", "N", "N", "N", "N", "Al", "Al", "Al", "Al", "Al", "Al", "Al", "N", "N", "N", "N", "N", "N", "N", "Ti", "Ti", "Ti", "Ti", "Ti", "Ti", "Ti", "Al", "Al", "Al", "Al", "Al", "Al", "Al", "Al", "Ti", "Ti", "Ti", "Ti", "Ti", "Ti", "Ti", "Ti", "Al", "Al", "Al", "Al", "Al", "Al", "Al", "Al", "Ti", "Ti", "Ti", "Ti", "Ti", "Ti", "Ti", "Ti", "Al", "Al", "Al", "Al", "Al", "Al", "Al", "Al"], "cartesian_positions_angstrom": [[-3.238, 8.973, -15.062], [3.161, 3.271, -15.056], [-1.869, 6.61, -15.049], [-2.858, 2.943, -15.034], [-0.508, 4.255, -15.03], [-4.217, 5.297, -15.024], [0.843, 1.906, -15.029], [-5.572, 7.637, -15.031], [-7.429, 8.125, -12.967], [-6.065, 5.775, -12.96], [-1.011, 2.424, -12.942], [-0.022, 6.112, -12.93], [-2.36, 4.802, -12.908], [1.355, 3.757, -12.903], [-3.711, 7.16, -12.891], [-5.056, 9.489, -12.89], [-4.608, 8.093, -10.302], [1.59, 2.727, -10.301], [-3.058, 5.386, -10.301], [0.02, 5.411, -10.299], [-1.521, 2.69, -10.301], [-1.54, 8.086, -10.3], [4.676, 2.695, -10.301], [1.579, 0.915, -9.688], [-4.627, 6.284, -9.682], [0.02, 3.612, -9.669], [-3.072, 3.588, -9.662], [-1.532, 6.303, -9.651], [3.139, 3.594, -9.648], [-3.078, 8.985, -9.644], [1.57, 0.907, -7.786], [-4.64, 6.283, -7.784], [0.015, 3.6, -7.778], [-3.086, 3.592, -7.775], [-1.537, 6.29, -7.77], [3.126, 3.594, -7.769], [-3.086, 8.978, -7.767], [-4.644, 8.077, -7.171], [1.567, 2.698, -7.169], [-3.091, 5.387, -7.166], [-1.534, 2.698, -7.162], [0.016, 5.39, -7.163], [0.021, 0.011, -7.161], [-1.534, 8.081, -7.16], [-4.651, 8.074, -5.282], [-3.097, 5.384, -5.28], [-1.542, 8.076, -5.277], [-1.543, 2.695, -5.277], [0.009, 5.385, -5.278], [0.011, 0.006, -5.277], [1.561, 2.694, -5.281], [1.562, 0.902, -4.668], [-4.65, 6.282, -4.667], [-3.099, 8.97, -4.669], [-3.098, 3.591, -4.668], [-1.545, 6.281, -4.668], [3.114, 3.59, -4.669], [0.009, 3.591, -4.667], [1.553, 0.897, -2.781], [-4.659, 6.276, -2.781], [-3.106, 8.966, -2.781], [-3.106, 3.586, -2.781], [-1.553, 6.276, -2.781], [3.106, 3.586, -2.781], [0.0, 3.586, -2.781], [-4.659, 8.069, -2.193], [-3.106, 5.38, -2.193], [-1.553, 8.069, -2.193], [-1.553, 2.69, -2.193], [0.0, 5.38, -2.193], [0.0, 0.0, -2.193], [1.553, 2.69, -2.193], [-4.659, 8.069, -0.294], [-3.106, 5.38, -0.294], [-1.553, 8.069, -0.294], [-1.553, 2.69, -0.294], [0.0, 5.38, -0.294], [0.0, 0.0, -0.294], [1.553, 2.69, -0.294], [1.553, 0.897, 0.294], [-4.659, 6.276, 0.294], [-3.106, 8.966, 0.294], [-3.106, 3.586, 0.294], [-1.553, 6.276, 0.294], [3.106, 3.586, 0.294], [0.0, 3.586, 0.294], [1.553, 0.897, 2.193], [-4.659, 6.276, 2.193], [-3.106, 8.966, 2.193], [-3.106, 3.586, 2.193], [-1.553, 6.276, 2.193], [3.106, 3.586, 2.193], [0.0, 3.586, 2.193], [-4.659, 8.069, 2.781], [-3.106, 5.38, 2.781], [-1.553, 8.069, 2.781], [-1.553, 2.69, 2.781], [0.0, 5.38, 2.781], [0.0, 0.0, 2.781], [1.553, 2.69, 2.781], [-4.661, 8.068, 4.673], [-3.108, 5.379, 4.674], [-1.555, 8.068, 4.675], [-1.555, 2.689, 4.674], [-0.002, 5.379, 4.674], [-0.002, -0.001, 4.675], [1.551, 2.689, 4.674], [1.552, 0.896, 5.28], [-4.66, 6.276, 5.28], [-3.109, 8.964, 5.279], [-3.108, 3.586, 5.279], [-1.555, 6.275, 5.279], [3.103, 3.585, 5.279], [-0.002, 3.586, 5.279], [-3.112, 8.963, 7.172], [-1.558, 6.275, 7.172], [-4.662, 6.275, 7.173], [3.102, 3.584, 7.172], [1.55, 0.895, 7.172], [-3.109, 3.585, 7.172], [-0.003, 3.585, 7.172], [-3.109, 10.757, 7.767], [-1.557, 8.068, 7.767], [-4.664, 8.067, 7.779], [-3.11, 5.377, 7.775], [1.548, 2.688, 7.775], [-1.556, 2.687, 7.77], [-0.004, 5.379, 7.77], [-7.764, 8.062, 9.651], [-1.559, 8.074, 9.65], [-4.67, 8.064, 9.668], [1.541, 2.693, 9.662], [-3.109, 5.369, 9.662], [-1.549, 2.676, 9.655], [-0.01, 5.391, 9.655], [-4.667, 6.27, 10.301], [1.543, 0.894, 10.302], [-0.003, 3.588, 10.294], [-3.107, 3.583, 10.294], [-1.557, 6.278, 10.291], [3.104, 3.583, 10.291], [-3.11, 8.964, 10.292], [3.086, 1.836, 11.788], [-3.079, 7.135, 11.789], [1.494, 4.581, 11.828], [-1.498, 4.384, 11.83], [-0.049, 7.252, 11.875], [0.043, 1.715, 11.875], [-6.216, 7.173, 11.893], [-3.37, 10.399, 14.044], [-2.003, 8.03, 14.042], [-0.652, 5.66, 14.037], [-1.641, 1.994, 14.039], [-5.739, 9.014, 14.063], [-4.386, 6.671, 14.063], [-3.019, 4.333, 14.048], [0.685, 3.298, 14.048], [-3.884, 8.524, 16.236], [2.553, 2.755, 16.211], [1.208, 5.08, 16.157], [-0.16, 7.456, 16.128], [-6.207, 7.18, 16.123], [0.163, 1.523, 16.13], [-1.213, 3.898, 16.158], [-2.557, 6.224, 16.21], [-4.376, 6.671, 18.283], [-5.734, 9.024, 18.283], [0.676, 3.31, 18.274], [-0.678, 5.667, 18.274], [-2.03, 8.024, 18.283], [-3.388, 10.377, 18.284], [-1.648, 1.97, 18.275], [-3.013, 4.32, 18.276], [-3.886, 8.525, 20.392], [2.521, 2.813, 20.389], [1.164, 5.164, 20.386], [-0.195, 7.513, 20.387], [-6.212, 7.178, 20.389], [0.195, 1.462, 20.391], [-1.165, 3.814, 20.392], [-2.526, 6.168, 20.391], [-4.373, 6.673, 22.481], [-5.729, 9.029, 22.483], [0.681, 3.313, 22.484], [-0.677, 5.666, 22.483], [-2.038, 8.02, 22.483], [-3.397, 10.375, 22.482], [-1.65, 1.968, 22.482], [-3.012, 4.318, 22.481]]}}, {"contact_face": "(001)", "contact_strains_percent": [0.3, -6.3], "area_angstrom2": 66.8, "formula": "Al108N72Ti35", "electron_barrier_eV": 0.37, "hole_barrier_eV": 5.24, "interface_energy_J_per_m2": 1.85, "rough_electron_barrier_at_the_opposite_face_eV": 3.25, "k_mesh": [4, 4, 1], "largest_force_eV_per_angstrom": 0.09, "relaxation_settled": true, "thickest_mixed_layer_angstrom": 0.0, "contact_atoms": 71, "contact_atoms_over_3.6_angstrom_from_the_semiconductors": 54, "structure_from_the_learned_potential": {"lattice_angstrom": [[-3.106, 5.38, 0.0], [-7.765, -8.069, 0.0], [3.783, 3.997, 39.657]], "species": ["Ti", "Ti", "Ti", "Ti", "Ti", "Ti", "Ti", "Ti", "Ti", "Al", "Al", "Al", "Al", "Al", "Al", "Al", "Al", "Al", "Al", "Al", "Al", "Al", "Al", "Al", "Al", "Al", "N", "N", "N", "N", "N", "N", "N", "N", "Al", "Al", "Al", "Al", "Al", "Al", "Al", "Al", "N", "N", "N", "N", "N", "N", "N", "N", "Al", "Al", "Al", "Al", "Al", "Al", "Al", "Al", "N", "N", "N", "N", "N", "N", "N", "N", "Al", "Al", "Al", "Al", "Al", "Al", "Al", "Al", "N", "N", "N", "N", "N", "N", "N", "N", "Al", "Al", "Al", "Al", "Al", "Al", "Al", "Al", "N", "N", "N", "N", "N", "N", "N", "N", "Al", "Al", "Al", "Al", "Al", "Al", "Al", "Al", "N", "N", "N", "N", "N", "N", "N", "N", "Al", "Al", "Al", "Al", "Al", "Al", "Al", "Al", "N", "N", "N", "N", "N", "N", "N", "N", "Al", "Al", "Al", "Al", "Al", "Al", "Al", "Al", "N", "N", "N", "N", "N", "N", "N", "N", "Al", "Al", "Al", "Al", "Al", "Al", "Al", "Al", "N", "N", "N", "N", "N", "N", "N", "N", "Ti", "Ti", "Ti", "Ti", "Ti", "Ti", "Ti", "Ti", "Al", "Al", "Al", "Al", "Al", "Al", "Al", "Al", "Al", "Ti", "Ti", "Ti", "Ti", "Ti", "Ti", "Ti", "Ti", "Ti", "Al", "Al", "Al", "Al", "Al", "Al", "Al", "Al", "Al", "Ti", "Ti", "Ti", "Ti", "Ti", "Ti", "Ti", "Ti", "Ti", "Al", "Al", "Al", "Al", "Al", "Al", "Al", "Al", "Al"], "cartesian_positions_angstrom": [[-4.934, -4.168, -15.022], [-3.545, -1.776, -15.022], [-6.32, -6.557, -15.003], [-2.164, 0.621, -15.003], [-3.04, 4.497, -14.982], [-8.555, -5.054, -14.98], [-5.798, -0.283, -14.97], [-7.18, -2.666, -14.97], [-4.417, 2.104, -14.972], [-5.332, -2.234, -12.935], [-3.976, 0.13, -12.924], [-6.714, -4.586, -12.907], [-2.627, 2.521, -12.886], [-8.114, -6.96, -12.88], [-6.248, 1.67, -12.861], [-1.748, -1.295, -12.863], [-7.64, -0.735, -12.857], [-9.026, -3.141, -12.862], [-6.225, 0.01, -10.295], [-7.776, -2.691, -10.292], [-4.658, 2.7, -10.287], [-1.552, 2.677, -10.282], [-3.093, -0.017, -10.273], [-4.643, -2.704, -10.265], [-10.859, -2.688, -10.269], [-6.197, -5.386, -10.257], [-6.215, -1.794, -9.686], [-4.658, 0.9, -9.683], [-7.769, -4.489, -9.67], [-3.101, 3.591, -9.661], [-1.554, 0.886, -9.654], [-3.107, -1.8, -9.643], [-9.314, -1.788, -9.643], [-4.659, -4.481, -9.636], [-6.214, -1.793, -7.76], [-4.66, 0.898, -7.759], [-7.767, -4.484, -7.752], [-3.105, 3.588, -7.748], [-1.554, 0.895, -7.745], [-3.106, -1.794, -7.74], [-4.66, -4.482, -7.736], [-9.318, -1.792, -7.739], [-6.209, -0.002, -7.18], [-7.762, -2.691, -7.177], [-3.109, 0.001, -7.177], [-1.553, 2.689, -7.175], [-4.663, -2.688, -7.175], [-4.657, 2.688, -7.176], [-6.215, -5.379, -7.171], [-3.106, 5.378, -7.171], [-7.762, -2.69, -5.266], [-6.209, -0.001, -5.267], [-4.658, 2.688, -5.265], [-6.212, -5.379, -5.262], [-4.66, -2.689, -5.265], [-3.107, 0.0, -5.266], [-9.317, -5.38, -5.265], [0.0, -0.001, -5.262], [-9.317, -1.794, -4.686], [-4.658, -4.484, -4.687], [-3.106, -1.794, -4.687], [-7.766, -4.483, -4.685], [-6.212, -1.793, -4.684], [-4.659, 0.896, -4.684], [-3.106, 3.585, -4.685], [-1.554, 0.896, -4.686], [-9.318, -1.793, -2.781], [-4.659, -4.483, -2.781], [-3.106, -1.793, -2.781], [-7.765, -4.483, -2.781], [-6.212, -1.793, -2.781], [-4.659, 0.897, -2.781], [-3.106, 3.586, -2.781], [-1.553, 0.897, -2.781], [-7.765, -2.69, -2.193], [-6.212, 0.0, -2.193], [-4.659, 2.69, -2.193], [-6.212, -5.38, -2.193], [-4.659, -2.69, -2.193], [-3.106, 0.0, -2.193], [-9.318, -5.38, -2.193], [0.0, 0.0, -2.193], [-7.765, -2.69, -0.294], [-6.212, 0.0, -0.294], [-4.659, 2.69, -0.294], [-6.212, -5.38, -0.294], [-4.659, -2.69, -0.294], [-3.106, 0.0, -0.294], [-9.318, -5.38, -0.294], [0.0, 0.0, -0.294], [-9.318, -1.793, 0.294], [-4.659, -4.483, 0.294], [-3.106, -1.793, 0.294], [-7.765, -4.483, 0.294], [-6.212, -1.793, 0.294], [-4.659, 0.897, 0.294], [-3.106, 3.586, 0.294], [-1.553, 0.897, 0.294], [-9.318, -1.793, 2.193], [-4.659, -4.483, 2.193], [-3.106, -1.793, 2.193], [-7.765, -4.483, 2.193], [-6.212, -1.793, 2.193], [-4.659, 0.897, 2.193], [-3.106, 3.586, 2.193], [-1.553, 0.897, 2.193], [-7.765, -2.69, 2.781], [-6.212, 0.0, 2.781], [-4.659, 2.69, 2.781], [-6.212, -5.38, 2.781], [-4.659, -2.69, 2.781], [-3.106, 0.0, 2.781], [-9.318, -5.38, 2.781], [0.0, 0.0, 2.781], [-7.764, -2.69, 4.66], [-6.211, 0.0, 4.66], [-4.658, 2.69, 4.661], [-6.211, -5.379, 4.66], [-4.658, -2.689, 4.66], [-3.105, 0.0, 4.66], [-9.317, -5.38, 4.66], [0.001, 0.001, 4.661], [-9.317, -1.792, 5.294], [-4.659, -4.483, 5.292], [-3.106, -1.794, 5.292], [-7.766, -4.483, 5.294], [-6.213, -1.794, 5.294], [-4.659, 0.896, 5.293], [-3.105, 3.587, 5.294], [-1.554, 0.896, 5.294], [-4.659, -4.482, 7.159], [-6.214, -1.794, 7.16], [-3.107, -1.793, 7.159], [-4.658, 0.897, 7.16], [-1.556, 0.897, 7.161], [-9.317, -1.79, 7.161], [-3.104, 3.589, 7.161], [-7.769, -4.483, 7.162], [-4.658, 2.692, 7.797], [-6.212, 0.0, 7.799], [-4.66, -2.69, 7.801], [-6.212, -5.375, 7.801], [-7.763, -8.065, 7.799], [-7.766, -2.691, 7.805], [-3.107, -0.003, 7.803], [-1.555, 2.688, 7.807], [-4.646, 2.704, 9.645], [-6.199, -0.003, 9.646], [-7.757, -8.045, 9.647], [-6.217, -5.358, 9.648], [-4.669, -2.686, 9.65], [-7.766, -2.704, 9.656], [-3.115, -0.015, 9.655], [-1.564, 2.669, 9.66], [-4.659, 0.9, 10.364], [-3.106, 3.598, 10.368], [-6.217, -1.794, 10.372], [-3.105, -1.802, 10.375], [-9.311, -1.78, 10.375], [-1.56, 0.886, 10.375], [-7.777, -4.489, 10.379], [-4.649, -4.482, 10.38], [-7.801, -0.908, 11.799], [-6.196, 1.844, 11.804], [-9.402, -3.684, 11.863], [-1.472, -0.789, 11.868], [-7.677, -6.182, 11.924], [-3.207, 1.677, 11.924], [-6.185, -3.554, 11.956], [-4.702, -0.947, 11.956], [-5.785, -5.41, 14.077], [-10.274, -2.431, 14.085], [-4.374, -2.988, 14.085], [-3.831, 3.256, 14.092], [-5.178, 0.88, 14.089], [-2.969, -0.573, 14.101], [-6.559, -1.505, 14.095], [-1.574, 1.822, 14.102], [-7.945, -3.878, 14.115], [-9.754, -4.303, 16.226], [-7.558, -5.88, 16.206], [-8.387, -1.933, 16.227], [-3.37, 1.377, 16.205], [-1.178, -0.207, 16.226], [-4.763, -1.037, 16.189], [-2.553, -2.583, 16.227], [-6.162, -3.462, 16.19], [-7.025, 0.431, 16.215], [-10.214, -2.405, 18.333], [-7.96, -3.897, 18.328], [-5.729, -5.395, 18.326], [-3.828, 3.273, 18.332], [-1.582, 1.78, 18.329], [-5.206, 0.884, 18.325], [-2.971, -0.612, 18.327], [-6.58, -1.504, 18.323], [-4.353, -3.005, 18.324], [-9.778, -4.349, 20.433], [-7.534, -5.844, 20.44], [-8.396, -1.959, 20.432], [-3.396, 1.33, 20.434], [-1.154, -0.166, 20.438], [-4.776, -1.06, 20.435], [-2.536, -2.558, 20.435], [-6.153, -3.452, 20.438], [-7.019, 0.431, 20.434], [-10.205, -2.41, 22.541], [-7.969, -3.901, 22.542], [-5.718, -5.397, 22.541], [-3.826, 3.27, 22.543], [-1.589, 1.777, 22.54], [-5.208, 0.88, 22.546], [-2.97, -0.614, 22.54], [-6.588, -1.51, 22.546], [-4.344, -3.004, 22.542]]}, "structure_relaxed_in_r2scan": {"lattice_angstrom": [[-3.106, 5.38, 0.0], [-7.765, -8.069, 0.0], [3.376, 4.22, 39.609]], "species": ["Ti", "Ti", "Ti", "Ti", "Ti", "Ti", "Ti", "Ti", "Ti", "Al", "Al", "Al", "Al", "Al", "Al", "Al", "Al", "Al", "Al", "Al", "Al", "Al", "Al", "Al", "Al", "Al", "N", "N", "N", "N", "N", "N", "N", "N", "Al", "Al", "Al", "Al", "Al", "Al", "Al", "Al", "N", "N", "N", "N", "N", "N", "N", "N", "Al", "Al", "Al", "Al", "Al", "Al", "Al", "Al", "N", "N", "N", "N", "N", "N", "N", "N", "Al", "Al", "Al", "Al", "Al", "Al", "Al", "Al", "N", "N", "N", "N", "N", "N", "N", "N", "Al", "Al", "Al", "Al", "Al", "Al", "Al", "Al", "N", "N", "N", "N", "N", "N", "N", "N", "Al", "Al", "Al", "Al", "Al", "Al", "Al", "Al", "N", "N", "N", "N", "N", "N", "N", "N", "Al", "Al", "Al", "Al", "Al", "Al", "Al", "Al", "N", "N", "N", "N", "N", "N", "N", "N", "Al", "Al", "Al", "Al", "Al", "Al", "Al", "Al", "N", "N", "N", "N", "N", "N", "N", "N", "Al", "Al", "Al", "Al", "Al", "Al", "Al", "Al", "N", "N", "N", "N", "N", "N", "N", "N", "Ti", "Ti", "Ti", "Ti", "Ti", "Ti", "Ti", "Ti", "Al", "Al", "Al", "Al", "Al", "Al", "Al", "Al", "Al", "Ti", "Ti", "Ti", "Ti", "Ti", "Ti", "Ti", "Ti", "Ti", "Al", "Al", "Al", "Al", "Al", "Al", "Al", "Al", "Al", "Ti", "Ti", "Ti", "Ti", "Ti", "Ti", "Ti", "Ti", "Ti", "Al", "Al", "Al", "Al", "Al", "Al", "Al", "Al", "Al"], "cartesian_positions_angstrom": [[-4.528, -4.416, -15.095], [-3.135, -2.012, -15.092], [-5.919, -6.808, -15.076], [-1.747, 0.401, -15.076], [-2.637, 4.252, -15.05], [-8.13, -5.255, -15.061], [-5.372, -0.494, -15.041], [-6.748, -2.863, -15.049], [-4.004, 1.871, -15.04], [-4.923, -2.445, -12.974], [-3.529, -0.047, -12.963], [-6.334, -4.842, -12.961], [-2.159, 2.356, -12.938], [-7.742, -7.251, -12.929], [-5.86, 1.423, -12.881], [-1.373, -1.583, -12.899], [-7.225, -0.937, -12.888], [-8.574, -3.314, -12.912], [-6.262, 0.03, -10.298], [-7.816, -2.678, -10.3], [-4.696, 2.73, -10.299], [-1.593, 2.688, -10.3], [-3.131, -0.003, -10.301], [-4.675, -2.683, -10.302], [-10.895, -2.654, -10.3], [-6.228, -5.357, -10.301], [-6.244, -1.782, -9.692], [-4.686, 0.919, -9.688], [-7.8, -4.481, -9.677], [-3.129, 3.616, -9.674], [-1.59, 0.897, -9.659], [-3.142, -1.784, -9.651], [-9.343, -1.764, -9.658], [-4.69, -4.461, -9.65], [-6.231, -1.785, -7.784], [-4.676, 0.908, -7.782], [-7.785, -4.478, -7.778], [-3.122, 3.601, -7.777], [-1.574, 0.901, -7.771], [-3.127, -1.785, -7.767], [-4.679, -4.471, -7.766], [-9.335, -1.778, -7.77], [-6.226, 0.008, -7.176], [-7.78, -2.683, -7.174], [-3.127, 0.009, -7.166], [-1.571, 2.697, -7.17], [-4.68, -2.678, -7.164], [-4.673, 2.7, -7.172], [-6.23, -5.368, -7.163], [-3.121, 5.391, -7.166], [-7.773, -2.686, -5.28], [-6.22, 0.004, -5.281], [-4.667, 2.694, -5.279], [-6.222, -5.374, -5.275], [-4.67, -2.684, -5.276], [-3.117, 0.005, -5.277], [-9.328, -5.375, -5.278], [-0.009, 0.005, -5.276], [-9.326, -1.79, -4.672], [-4.667, -4.479, -4.672], [-3.114, -1.79, -4.672], [-7.775, -4.478, -4.671], [-6.222, -1.788, -4.671], [-4.669, 0.901, -4.671], [-3.115, 3.59, -4.671], [-1.562, 0.9, -4.671], [-9.318, -1.793, -2.781], [-4.659, -4.483, -2.781], [-3.106, -1.793, -2.781], [-7.765, -4.483, -2.781], [-6.212, -1.793, -2.781], [-4.659, 0.897, -2.781], [-3.106, 3.586, -2.781], [-1.553, 0.897, -2.781], [-7.765, -2.69, -2.193], [-6.212, 0.0, -2.193], [-4.659, 2.69, -2.193], [-6.212, -5.38, -2.193], [-4.659, -2.69, -2.193], [-3.106, 0.0, -2.193], [-9.318, -5.38, -2.193], [0.0, 0.0, -2.193], [-7.765, -2.69, -0.294], [-6.212, 0.0, -0.294], [-4.659, 2.69, -0.294], [-6.212, -5.38, -0.294], [-4.659, -2.69, -0.294], [-3.106, 0.0, -0.294], [-9.318, -5.38, -0.294], [0.0, 0.0, -0.294], [-9.318, -1.793, 0.294], [-4.659, -4.483, 0.294], [-3.106, -1.793, 0.294], [-7.765, -4.483, 0.294], [-6.212, -1.793, 0.294], [-4.659, 0.897, 0.294], [-3.106, 3.586, 0.294], [-1.553, 0.897, 0.294], [-9.318, -1.793, 2.193], [-4.659, -4.483, 2.193], [-3.106, -1.793, 2.193], [-7.765, -4.483, 2.193], [-6.212, -1.793, 2.193], [-4.659, 0.897, 2.193], [-3.106, 3.586, 2.193], [-1.553, 0.897, 2.193], [-7.765, -2.69, 2.781], [-6.212, 0.0, 2.781], [-4.659, 2.69, 2.781], [-6.212, -5.38, 2.781], [-4.659, -2.69, 2.781], [-3.106, 0.0, 2.781], [-9.318, -5.38, 2.781], [0.0, 0.0, 2.781], [-7.761, -2.69, 4.67], [-6.208, -0.0, 4.67], [-4.655, 2.69, 4.67], [-6.208, -5.38, 4.671], [-4.655, -2.69, 4.671], [-3.103, -0.0, 4.67], [-9.314, -5.38, 4.67], [0.004, -0.0, 4.671], [-9.313, -1.794, 5.282], [-4.654, -4.484, 5.281], [-3.102, -1.794, 5.28], [-7.762, -4.483, 5.281], [-6.209, -1.794, 5.282], [-4.656, 0.896, 5.282], [-3.102, 3.586, 5.281], [-1.55, 0.896, 5.28], [-4.65, -4.483, 7.169], [-6.205, -1.794, 7.17], [-3.098, -1.793, 7.167], [-4.652, 0.896, 7.17], [-1.546, 0.897, 7.166], [-9.308, -1.793, 7.17], [-3.098, 3.587, 7.169], [-7.758, -4.483, 7.168], [-4.651, 2.69, 7.774], [-6.204, -0.001, 7.781], [-4.65, -2.689, 7.772], [-6.203, -5.377, 7.77], [-7.756, -8.067, 7.77], [-7.756, -2.691, 7.78], [-3.098, -0.0, 7.772], [-1.544, 2.689, 7.775], [-4.645, 2.695, 9.653], [-6.198, -0.004, 9.664], [-7.752, -8.058, 9.648], [-6.201, -5.369, 9.648], [-4.652, -2.688, 9.65], [-7.752, -2.7, 9.663], [-3.101, -0.006, 9.652], [-1.546, 2.679, 9.655], [-4.647, 0.895, 10.304], [-3.098, 3.588, 10.293], [-6.197, -1.798, 10.312], [-3.096, -1.788, 10.301], [-9.308, -1.789, 10.295], [-1.544, 0.898, 10.301], [-7.753, -4.486, 10.309], [-4.649, -4.476, 10.302], [-7.79, -0.928, 11.789], [-6.186, 1.836, 11.793], [-9.374, -3.667, 11.812], [-1.493, -0.817, 11.822], [-7.714, -6.213, 11.862], [-3.163, 1.716, 11.854], [-6.193, -3.564, 11.896], [-4.691, -0.93, 11.893], [-5.767, -5.402, 14.053], [-10.243, -2.421, 14.04], [-4.374, -3.006, 14.058], [-3.832, 3.25, 14.048], [-5.185, 0.868, 14.073], [-2.969, -0.602, 14.052], [-6.555, -1.502, 14.081], [-1.57, 1.801, 14.054], [-7.939, -3.878, 14.068], [-9.72, -4.268, 16.179], [-7.57, -5.931, 16.146], [-8.363, -1.913, 16.23], [-3.34, 1.407, 16.145], [-1.192, -0.271, 16.173], [-4.751, -1.024, 16.13], [-2.561, -2.63, 16.22], [-6.165, -3.482, 16.133], [-7.018, 0.419, 16.256], [-10.215, -2.417, 18.282], [-7.951, -3.899, 18.283], [-5.742, -5.408, 18.288], [-3.81, 3.265, 18.281], [-1.572, 1.772, 18.278], [-5.178, 0.879, 18.287], [-2.961, -0.629, 18.281], [-6.561, -1.508, 18.289], [-4.356, -3.02, 18.288], [-9.764, -4.344, 20.386], [-7.531, -5.862, 20.385], [-8.39, -1.961, 20.386], [-3.378, 1.339, 20.382], [-1.148, -0.191, 20.39], [-4.761, -1.055, 20.381], [-2.531, -2.578, 20.387], [-6.148, -3.458, 20.38], [-7.016, 0.42, 20.382], [-10.198, -2.416, 22.46], [-7.954, -3.907, 22.465], [-5.716, -5.406, 22.461], [-3.815, 3.265, 22.461], [-1.574, 1.771, 22.462], [-5.197, 0.876, 22.465], [-2.961, -0.62, 22.461], [-6.575, -1.514, 22.467], [-4.342, -3.014, 22.462]]}}], "notes_on_the_results": {"notes": ["the search could add or remove atoms at the chemical potentials given, as if from a reservoir, and the interface energy includes what that gained; had the two crystals been their only source, with pure elements left over, the same cells would give 1.98 J/m², or less if those elements reacted in turn"]}, "run_times": ["structure search with the learned potential PET-MAD, 6 runs (77 to 221 atoms): 355 to 1,017 s each on 16 vCPUs (AMD EPYC, Intel Xeon).", "r²SCAN relaxation in our DFT code, 3 runs (189 to 221 atoms): 396 to 520 s each on 16 vCPUs (AMD EPYC, Intel Xeon).", "r²SCAN single point in our DFT code (221 atoms): 710 s on 16 vCPUs (AMD EPYC).", "r²SCAN single point in our DFT code, 2 runs (189 to 215 atoms): 184 to 249 s each on 16 vCPUs (AMD EPYC)."]}